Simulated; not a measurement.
{"formula": "La3InGa2", "space_group": "P4/mmm", "property": "Bader charges", "method": {"name": "r²SCAN, with Bader's analysis of the density", "program": "our DFT code", "known_error": "In our tests on over 100 crystals, our DFT code's and VASP's mean charges of an element differed by 0.01 e in the median, and by about 0.3 e at most, in perchlorates, where our DFT code's match a calculation with all the electrons."}, "notes": ["A Bader charge is not an oxidation state: in a salt it's usually smaller, and in an alloy it also counts how the atoms share the space.", "Our own script averages the atoms' charges, and gives any maximum of the density on a bond between two like atoms of a non-metal or metalloid to those atoms.", "Electrons between the atoms, as in an electride, count as an atom's unless the density has a maximum there."], "structure": {"cell": {"a": 3.824, "c": 11.567}, "sites": [["La", "1a", 0, 0, 0], ["La", "2g", 0, 0, 0.3202], ["In", "1d", 0.5, 0.5, 0.5], ["Ga", "2h", 0.5, 0.5, 0.1602]], "relaxed_in": "r²SCAN", "starting_structure": "a calculated one from the Alexandria database"}, "values": {"mean_charges_e": {"La": 1.2, "In": -1.13, "Ga": -1.23}, "mean_basin_volumes_Å3": {"La": 25.3, "In": 34.3, "Ga": 29.5}}, "ground_state": {"method": "r²SCAN", "program": "our DFT code", "energy_above_hull_meV_per_atom": 56, "magnetic_order": "none"}, "run_times": {"this_property": ["Our DFT code, r²SCAN single point with Bader charges (6 atoms, 486 k-points): 12 s on 4 vCPUs (AMD EPYC)."]}}